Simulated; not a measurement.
{"formula": "Na3CeV2Se6", "space_group": "C2/m", "property": "Bader charges", "method": {"name": "r²SCAN, with Bader's analysis of the density", "program": "our DFT code", "known_error": "In our tests on over 100 crystals, our DFT code's and VASP's mean charges of an element differed by 0.01 e in the median, and by about 0.3 e at most, in perchlorates, where our DFT code's match a calculation with all the electrons."}, "notes": ["A Bader charge is not an oxidation state: in a salt it's usually smaller, and in an alloy it also counts how the atoms share the space.", "Our own script averages the atoms' charges, and gives any maximum of the density on a bond between two like atoms of a non-metal or metalloid to those atoms.", "Electrons between the atoms, as in an electride, count as an atom's unless the density has a maximum there.", "The remaining notes are on the crystal's structure and ground state.", "r²SCAN leaves the 4f electron of trivalent Ce at the Fermi level, which can make an insulator a metal. A partly filled 4f shell has several states in r²SCAN, and a calculation can end in one that is up to 0.1 eV per atom above the lowest.", "Without a U, r²SCAN can turn an insulating sulfide or selenide with moments into a metal, as r²SCAN did GaV₄S₈ in our tests, though most such metals had no gap in HSE06 either.", "r²SCAN can give a metal moments that are too large, or that the real one lacks, and can choose the wrong order."], "caution": "The crystal's structure or ground state is in some doubt; see the notes after the results.", "values": {"mean_charges_e": {"Na": 0.85, "Ce": 1.82, "V": 1.38, "Se": -1.19}, "mean_basin_volumes_Å3": {"Na": 9.5, "Ce": 19.4, "V": 11.5, "Se": 33.9}}, "structure": {"cell": {"a": 6.776, "b": 11.731, "c": 7.274, "beta": 108.31}, "sites": [["Na", "2a", 0, 0, 0], ["Na", "4g", 0, 0.3396, 0], ["Ce", "2d", 0, 0.5, 0.5], ["V", "4h", 0, 0.1674, 0.5], ["Se", "4i", 0.2128, 0, 0.7158], ["Se", "8j", 0.2469, 0.1793, 0.2827]], "relaxed_in": "r²SCAN", "starting_structure": "a calculated one from the Alexandria database"}, "ground_state": {"method": "r²SCAN", "program": "our DFT code", "energy_above_hull_meV_per_atom": 20, "magnetic_order": "ferromagnetic", "kind_of_order_is_decided_in_this_method": false}, "notes_on_the_results": {"notes": ["The remaining notes are on the crystal's structure and ground state.", "The magnetic order is undecided, since the lowest states are too close to rank with confidence."]}, "run_times": {"this_property": ["Our DFT code, r²SCAN single point with Bader charges (12 atoms, 384 k-points, spin-polarised): 3.5 min on 16 vCPUs (Intel Xeon)."]}}